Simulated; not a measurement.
{"formula": "La2ZnSnO6", "space_group": "R-3", "property": "orbital make-up of the electronic states", "method": {"name": "r²SCAN, with Löwdin's projections of the states", "program": "our DFT code", "known_error": "In our tests on 61 crystals, our DFT code and VASP agreed within 0.05 eV on a centre and 1 point on a share nine times in ten, but another choice of orbitals often changes a share by 10 to 60% of itself, and typically moves a centre by 0.1 eV, or by 0.3 for an early metal's d and 0.7 for a metal's p."}, "notes": ["Our DFT code projects the states on free atoms' orbitals, made orthogonal by Löwdin's method, and our own script averages over energy, so counts and shares are approximate.", "A shell's centre is the mean energy of the middle 80% of its filled states, over all its element's atoms, and its marks are the means around their 10% and 90% points. Its count includes its share of the bonds, so a formally empty shell has one too.", "What a shell has below the lowest energy that is counted, as in the 2s bands of N, O and F, is left out, so its count can be short.", "In our tests against measurement (in arXiv:1505.05245 and arXiv:2007.11150), r²SCAN put the d states of Zn and Cd 1.6 to 3.2 eV too high.", "Energies are from the valence-band top, and states are counted down to −12 eV, or −17 for Zn 3d and Sn 5s. A shell may have gaps between its marks, so its centre is a mean and needn't be a level. Weight in a distant band can pull a mark far out, and the centre too.", "The shares of the highest filled and the lowest empty state are means over any states that are degenerate with them. Those within 0.3 eV can differ, since a flatter band nearby can outweigh that state.", "The d shell of La is wide enough to take in part of the neighbours' states, so its weight in the filled states can be too high.", "The f shell of La is empty in the free atom, so its count is mixed in from other states, and its weight in the filled states depends much on the projection.", "r²SCAN puts the empty f levels of La too low, so their share of the lowest empty states can be too high.", "These states are calculated without spin–orbit coupling, which would split Sn 5p.", "The remaining notes are on the crystal's structure and ground state.", "The gap in r²SCAN is typically 20 to 30% too narrow, by our tests."], "caution": "Some of these results are doubtful; see the notes after them.", "values": {"filled_shells": {"La 5d": {"electrons_per_atom": 1.2, "centre_eV": -2.56, "lower_mark_eV": -4.8, "upper_mark_eV": -1.1}, "La 4f": {"electrons_per_atom": 0.2, "centre_eV": -1.79, "lower_mark_eV": -4.0, "upper_mark_eV": -0.7}, "Zn 3d": {"electrons_per_atom": 9.9, "centre_eV": -4.13, "lower_mark_eV": -5.0, "upper_mark_eV": -1.7}, "Sn 5s": {"electrons_per_atom": 0.6, "centre_eV": -6.44, "lower_mark_eV": -7.6, "upper_mark_eV": -3.1}, "Sn 5p": {"electrons_per_atom": 0.8, "centre_eV": -3.82, "lower_mark_eV": -5.2, "upper_mark_eV": -1.8}, "O 2p": {"electrons_per_atom": 5.0, "centre_eV": -2.12, "lower_mark_eV": -4.8, "upper_mark_eV": -0.6}}, "shares_within_0.3_eV_of_the_valence_band_top_percent": {"O 2p": 79, "Zn 3d": 16, "La 5d": 1, "La 4f": 1, "the rest": 3}, "shares_within_0.3_eV_of_the_conduction_band_bottom_percent": {"Sn 5s": 23, "O 2p": 15, "La 5d": 3, "La 4f": 3, "the rest": 56}, "shares_of_the_highest_filled_state_percent": {"O 2p": 79, "Zn 3d": 17, "La 5d": 2, "the rest": 3}, "shares_of_the_lowest_empty_state_percent": {"Sn 5s": 23, "O 2p": 14, "La 4f": 1, "the rest": 61}}, "structure": {"cell": {"a": 5.743, "c": 13.698}, "sites": [["La", "6c", 0, 0, 0.2499], ["Zn", "3a", 0, 0, 0], ["Sn", "3b", 0, 0, 0.5], ["O", "18f", 0.0057, 0.4165, 0.2503]], "relaxed_in": "r²SCAN", "starting_structure": "a calculated one from the Alexandria database"}, "ground_state": {"method": "r²SCAN", "program": "our DFT code", "energy_above_hull_meV_per_atom": 38, "magnetic_order": "none"}, "notes_on_the_results": {"notes": ["The rest of the states lies in shells that aren't named, such as most elements' outer s, or in no orbital, as between the atoms. At the conduction-band bottom it is so large that the named shells are a poor description. Most metals' empty p shells aren't projected on, so their neighbours' counts and shares take in part of that weight."]}, "run_times": {"this_property": ["Our DFT code, r²SCAN single point with density of states (10 atoms, 6×6×6 k-mesh, 12×12×12 k-mesh for the density of states): 12 s on 16 vCPUs (AMD EPYC)."]}}